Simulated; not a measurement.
{"formula": "Sr2Mg3AgSn4", "space_group": "P-4m2", "property": "electric field gradients and quadrupole couplings", "method": {"name": "r²SCAN", "program": "dft", "known_error": "In our tests on 74 crystals, 83 quadrupole couplings of various elements lay typically 10% from the measured ones, and within 25% four times in five, though small ones can be far off."}, "notes": ["The gradients are for atoms at rest. Vzz is the tensor's principal value of largest size. A coupling is the size of eQVzz/h, for the isotope's tabulated quadrupole moment Q (Stone, IAEA, INDC(NDS)-0833, 2021). A site's number counts its element's sites in the structure's order.", "Spin–orbit coupling is left out, which can move the gradients at and beside Sn. In our tests it moved some heavy elements' by next to nothing, and Bi's in Bi₂Se₃ by over half."], "caution": "Some of these results are doubtful; see the notes after them.", "values": {"sites": {"Sr": {"Vzz_1e21_V_per_m2": 2.85, "asymmetry": 0.04, "isotope": "87Sr", "quadrupole_coupling_size_MHz": 21.0, "highest_NQR_line_MHz": 3.5}, "Mg1": {"Vzz_1e21_V_per_m2": -0.5, "asymmetry": 0.0, "Vzz_axis": "along c", "isotope": "25Mg", "quadrupole_coupling_size_MHz": 2.4, "highest_NQR_line_MHz": 0.72}, "Mg2": {"Vzz_1e21_V_per_m2": -1.33, "asymmetry": 0.03, "Vzz_axis": "along c (towards a neighbouring Sn)", "isotope": "25Mg", "quadrupole_coupling_size_MHz": 6.41, "highest_NQR_line_MHz": 1.92}, "Ag": {"Vzz_1e21_V_per_m2": -1.04, "asymmetry": 0.0}, "Sn1": {"Vzz_1e21_V_per_m2": -19.2, "asymmetry": 0.0}, "Sn2": {"Vzz_1e21_V_per_m2": -19.3, "asymmetry": 0.0}, "Sn3": {"Vzz_1e21_V_per_m2": 7.61, "asymmetry": 0.04}}}, "structure": {"cell": {"a": 4.707, "c": 12.326}, "sites": [["Sr", "2g", 0, 0.5, 0.2375], ["Mg", "1a", 0, 0, 0], ["Mg", "2g", 0, 0.5, 0.6407], ["Ag", "1b", 0.5, 0.5, 0], ["Sn", "1c", 0.5, 0.5, 0.5], ["Sn", "1d", 0, 0, 0.5], ["Sn", "2g", 0, 0.5, 0.8648]], "relaxed_in": "r²SCAN", "starting_structure": "a calculated one from the Alexandria database"}, "ground_state": {"method": "r²SCAN", "program": "dft", "energy_above_hull_meV_per_atom": 57, "magnetic_order": "none"}, "notes_on_the_results": {"notes": ["At Sr, Ag, Sn1, Sn2 and Sn3, a coarser mesh of k-points may change the gradient by up to a quarter, or by 0.04 × 10²¹ V/m² where it is small."]}, "run_times": {"this_property": ["r²SCAN single point with electric field gradients, 2 runs (10 atoms): 16 s (726 k-points) and 25 s (1,568 k-points) on 16 vCPUs (AMD EPYC)."]}}